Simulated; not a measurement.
{"formula": "Hf2CoB2", "space_group": "P4/mbm", "property": "optical response and colour of a metal", "method": {"name": "r²SCAN", "program": "dft", "known_error": "In our tests on 21 metals, its reflectance near 633 nm missed the measured one by 4 percentage points in the median, but by 19 to 28 in copper, TiN and AuAl₂, and in an earlier test by 38 in VN."}, "notes": ["The spectrum is that of independent particles, without local fields or spin–orbit coupling. The free electrons' damping isn't calculated, but taken as 0.1 eV. The transitions between bands are smeared by 0.1 eV, and their lifetimes, which would smooth peaks and dips, are left out.", "A reflectance is a flat surface's at normal incidence, and the colour is that of its mirror reflection in daylight. They and ε are means over polarisations. The film is free-standing and has that mean ε, and the sunlight is AM1.5G. The sphere is far smaller than the wavelength, and a value for a range is a mean over photon energy. The dip is the lowest clear local minimum from 390 to 750 nm, and its place is only rough.", "These are the figures of the magnetic order that is given, and can change much with that order. The plasma energy and colour can be far off if the moments are false.", "The lowest plasmon is taken as the first energy at which ε₁ rises through zero with an ε₂ under 2, or under 5 if that zero is sharp. The strongest peak of energy loss can lie far higher. Over 8 eV ε₁ often grazes zero, so the plasmon can be many eV wide, and another zero could have counted. Its energy hasn't been tested against measurement.", "The remaining notes are on the crystal's structure and ground state.", "r²SCAN puts the magnetic metals Cr, Fe and Co too low in energy beside many of their compounds, so one that has been made can seem unstable, most of all where that element is among its competing phases.", "r²SCAN can give a metal moments that are too large, or that the real one lacks, and can choose the wrong order."], "structure": {"cell": {"a": 6.087, "c": 3.356}, "sites": [["Hf", "4g", 0.1831, 0.6831, 0], ["Co", "2b", 0, 0, 0.5], ["B", "4h", 0.3973, 0.8973, 0.5]], "relaxed_in": "r²SCAN", "starting_structure": "a calculated one from the Alexandria database"}, "values": {"unscreened_plasma_energy_of_free_electrons_eV": 3.3, "least_unscreened_plasma_energy_over_polarisations_eV": 3.23, "polarisation_of_plasmon_and_onset": "none, as they are those of the mean ε", "lowest_plasmon_eV": 20.05, "interband_onset_eV": null, "reflectance_percent": {"450 nm": 47, "550 nm": 44, "633 nm": 44, "650 nm": 44}, "permittivity_at_633_nm": {"ε1": 8.5, "ε2": 15}, "dip_in_reflectance": {"wavelength_nm": 630, "reflectance_percent": 44}, "interband_ε2": {"0.5 eV": 44, "0.75 eV": 28, "1 eV": 22, "1.25 eV": 18, "1.5 eV": 15, "2 eV": 15, "3 eV": 18, "5 eV": 9.5}, "colour_CIELAB": {"L*": 73, "a*": 1, "b*": -2, "C*": 3}, "sunlight_absorbed_by_an_opaque_piece_percent": 51, "daylight_through_a_10_nm_film_percent": 27, "width_of_hyperbolic_range_eV": 0.0, "absorption_of_a_small_sphere_in_water_um2_per_um3": {"400 to 700 nm": 11, "700 to 1350 nm": 6.1}, "mean_interband_ε2_from_800_to_2500_nm": 24}, "ground_state": {"method": "r²SCAN", "program": "dft", "energy_above_hull_meV_per_atom": 79, "magnetic_order": "ferromagnetic"}, "notes_on_the_results": {"notes": ["The free electrons' plasma energy is 3.30 eV (3.2 across c and 3.4 along c). The mean ε₁ first rises through zero at 0.91 eV, but with an ε₂ of 26 that is too damped to count as a plasmon. The lowest zero that is sharp, or has little loss, is the plasmon at 20.05 eV.", "The mean ε₂ of the transitions between bands is already over 1 at 0.3 eV, the lowest energy that is looked at, so no onset is given. A clear window, in which it stays under 1 just above the plasmon, is looked for only where the plasmon lies under 5 eV.", "The absorption of a small sphere of it in water has no strong, clear peak between 0.5 and 5 eV, but rises to 47 μm² per μm³ by 5 eV. The sphere's plasmon needs ε₁ near −3.5 and a small ε₂.", "From 5.29 eV to 6.24 eV, ε₁ is negative for one polarisation and positive for another, and that is the widest of several such stretches. But to count as hyperbolic it has to be larger in size than ε₂ in both, and no such range is 0.05 eV wide. Within that stretch it comes nearest at 5.64 eV, where ε is −0.96 + 8.1i across c and 1.6 + 9.1i along c."]}, "run_times": {"this_property": ["r²SCAN single point with independent-particle optics (10 atoms, 784 k-points, 392-point k-mesh for the optics, 148 bands, k·p interpolation between the k-points, spin-polarised): 78 s on 16 vCPUs (Intel Xeon)."]}}